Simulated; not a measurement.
{"formula": "FeIn2O4", "space_group": "I4_1/amd", "property": "band gap", "method": {"name": "HSE06, without phonons or spin–orbit coupling", "program": "dft", "known_error": "In our tests on 44 magnetic insulators of 3d metals, HSE06 missed the measured gap, mostly an edge of absorption, by 0.7 eV on average, and was usually too wide."}, "notes": ["Those differ slightly, which adds to the error of any difference between the runs, and can by itself fail a check.", "HSE06 can hold up moments and open a false gap in a compound that is really a metal, as many with one d electron or a mixed valence are.", "HSE06 with spin–orbit coupling isn't set up here for magnets.", "Spin–orbit coupling, which is left out, may change this gap.", "Coordinates of k are in the reciprocal axes of the conventional cell.", "The remaining notes are on the crystal's structure and ground state.", "r²SCAN+U can choose the wrong magnetic order, or give one to a crystal that really has none."], "caution": "The crystal's structure or ground state is in some doubt; see the notes after the results.", "structure": {"origin_choice": 2, "cell": {"a": 6.308, "c": 9.142}, "sites": [["Fe", "4a", 0, 0.75, 0.125], ["In", "8d", 0, 0, 0.5], ["O", "16h", 0, 0.0119, 0.261]], "relaxed_in": "r²SCAN+U (U = 2.5 eV on Fe)", "starting_structure": "a calculated one from the Open Quantum Materials Database"}, "values": {"band_gap_eV": 0.94, "gap_type": "indirect", "valence_top_at": "zone-boundary point k = (0, 0, 1)", "conduction_bottom_at": "Γ", "least_direct_gap_eV": 1.09, "least_direct_gap_at": "Γ", "band_gap_with_spin_orbit_eV": null, "sizes_of_the_largest_moments_within_atomic_spheres_μB": {"Fe": 3.42}}, "ground_state": {"method": "r²SCAN+U", "program": "dft", "energy_above_hull_meV_per_atom": 36, "band_gap_eV": 0.41, "magnetic_order": "antiferromagnetic"}, "notes_on_the_results": {"notes": ["The remaining notes are on the crystal's structure and ground state.", "The lowest calculated mixture of competing phases rests on the fitted energy of Fe, with which that metal's compounds are usually off by 0.1 eV for each of its atoms, and seldom by over 0.3. Alloys and other metal-rich compounds of Fe are left out in r²SCAN+U, and one of them might lower the mixture."]}, "run_times": {"this_property": ["HSE06 single point with band energies (14 atoms, 75 k-points, bands at 4 k-points, spin-polarised): 70 s on 16 vCPUs (AMD EPYC).", "PBEsol+U single point, 2 runs (14 atoms, 16 k-points, spin-polarised): 8 s each on 4 vCPUs (AMD EPYC).", "PBEsol+U search for the lowest filling of the orbitals (14 atoms, 16 k-points, spin-polarised, light settings): 10 s on 4 vCPUs (AMD EPYC).", "HSE06 single point with band energies (14 atoms, 75 k-points, bands at 4 k-points, spin-polarised): 3.5 min on 16 vCPUs (AMD EPYC).", "Together these used 77 vCPU-minutes."]}}